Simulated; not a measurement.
{"formula": "LaAuO3", "space_group": "Pbcm", "property": "Raman spectrum", "method": {"name": "harmonic modes at Γ, from force constants, Born charges and Raman tensors by perturbation theory in r²SCAN, with Placzek's formula for a powder's areas at 532 nm and 300 K, off resonance", "program": "The DFT code, with our own scripts for the modes, their symmetries and their areas", "known_error": "In our tests on 40 insulators, half of 110 measured Raman lines were met within 1.4%, and nine in ten within 7%; the line of largest area was the one that is measured strongest in 8 of 10 crystals (whose spectra we took from memory), and no efficiency was set against a measured one."}, "notes": ["Strongest means of largest area. Widths aren't calculated, and a narrow line may stand taller.", "Only a few kinds of bond are examined in naming a mode's motion, so it may also stretch others.", "The values leave out spin–orbit coupling.", "The remaining notes are on the crystal's structure and ground state.", "In our tests on compounds of Rh, Ir, Pd, Pt or Au with oxygen or a halogen, the gap in r²SCAN was typically 30 to 50% narrower than HSE06's, which may itself be too wide."], "caution": "Some of these results are doubtful; see the notes after them.", "values": {"lines_allowed_by_symmetry": 30, "strongest_line_cm-1": 655, "strongest_line_percent_of_area": 39, "strongest_line_efficiency_1e-9_per_cm_per_sr": 1100, "total_efficiency_1e-9_per_cm_per_sr": 2700, "lines": [{"frequency_cm-1": 61, "symmetry": "B2g", "area_percent_of_strongest": "<1", "kinetic_energy_and_motion": "Au 74%"}, {"frequency_cm-1": 67, "symmetry": "Ag", "area_percent_of_strongest": 4, "kinetic_energy_and_motion": "Au 74%, La 16%"}, {"frequency_cm-1": 88, "symmetry": "B1g", "area_percent_of_strongest": "<1", "kinetic_energy_and_motion": "Au 71%, La 26%"}, {"frequency_cm-1": 105, "symmetry": "B1g", "area_percent_of_strongest": "<1", "kinetic_energy_and_motion": "La 64%, Au 33%"}, {"frequency_cm-1": 109, "symmetry": "Ag", "area_percent_of_strongest": 3, "kinetic_energy_and_motion": "La 86%"}, {"frequency_cm-1": 109, "symmetry": "B3g", "area_percent_of_strongest": 2, "kinetic_energy_and_motion": "Au 51%, La 30%, O 19%"}, {"frequency_cm-1": 122, "symmetry": "Ag", "area_percent_of_strongest": "<1", "kinetic_energy_and_motion": "La 60%, Au 39%"}, {"frequency_cm-1": 126, "symmetry": "B1g", "area_percent_of_strongest": "<1", "kinetic_energy_and_motion": "Au 79%"}, {"frequency_cm-1": 133, "symmetry": "B1g", "area_percent_of_strongest": "<1", "kinetic_energy_and_motion": "La 95%"}, {"frequency_cm-1": 154, "symmetry": "Ag", "area_percent_of_strongest": 5, "kinetic_energy_and_motion": "Au 54%, La 37%"}, {"frequency_cm-1": 170, "symmetry": "B2g", "area_percent_of_strongest": 2, "kinetic_energy_and_motion": "La 85%"}, {"frequency_cm-1": 176, "symmetry": "B3g", "area_percent_of_strongest": "<1", "kinetic_energy_and_motion": "La 68%, O 17%"}, {"frequency_cm-1": 182, "symmetry": "B2g", "area_percent_of_strongest": "<1", "kinetic_energy_and_motion": "O 97%"}, {"frequency_cm-1": 288, "symmetry": "B3g", "area_percent_of_strongest": "<1", "kinetic_energy_and_motion": "O 77%, Au 22%"}, {"frequency_cm-1": 312, "symmetry": "B1g", "area_percent_of_strongest": "<1", "kinetic_energy_and_motion": "O 98%"}, {"frequency_cm-1": 320, "symmetry": "Ag", "area_percent_of_strongest": 6, "kinetic_energy_and_motion": "O 97%"}, {"frequency_cm-1": 322, "symmetry": "B3g", "area_percent_of_strongest": "<1", "kinetic_energy_and_motion": "O 95%"}, {"frequency_cm-1": 322, "symmetry": "B2g", "area_percent_of_strongest": 27, "kinetic_energy_and_motion": "O 98%"}, {"frequency_cm-1": 355, "symmetry": "B1g", "area_percent_of_strongest": 5, "kinetic_energy_and_motion": "O 99%"}, {"frequency_cm-1": 364, "symmetry": "Ag", "area_percent_of_strongest": 35, "kinetic_energy_and_motion": "O 98%"}, {"frequency_cm-1": 366, "symmetry": "B2g", "area_percent_of_strongest": "<1", "kinetic_energy_and_motion": "O 97%"}, {"frequency_cm-1": 381, "symmetry": "B1g", "area_percent_of_strongest": "<1", "kinetic_energy_and_motion": "O 98%"}, {"frequency_cm-1": 442, "symmetry": "B3g", "area_percent_of_strongest": "<1", "kinetic_energy_and_motion": "O 98%"}, {"frequency_cm-1": 474, "symmetry": "Ag", "area_percent_of_strongest": 20, "kinetic_energy_and_motion": "O 90%"}, {"frequency_cm-1": 584, "symmetry": "B2g", "area_percent_of_strongest": 10, "kinetic_energy_and_motion": "O 91%; stretches Au–O"}, {"frequency_cm-1": 602, "symmetry": "B3g", "area_percent_of_strongest": 10, "kinetic_energy_and_motion": "O 94%; stretches Au–O"}, {"frequency_cm-1": 617, "symmetry": "B2g", "area_percent_of_strongest": 10, "kinetic_energy_and_motion": "O 98%; stretches Au–O"}, {"frequency_cm-1": 641, "symmetry": "B1g", "area_percent_of_strongest": 10, "kinetic_energy_and_motion": "O 100%; stretches Au–O"}, {"frequency_cm-1": 655, "symmetry": "Ag", "area_percent_of_strongest": 100, "kinetic_energy_and_motion": "O 95%; stretches Au–O"}, {"frequency_cm-1": 664, "symmetry": "B1g", "area_percent_of_strongest": 1, "kinetic_energy_and_motion": "O 91%; stretches Au–O"}], "optical_modes_by_where_symmetry_allows_them": {"Raman": "8Ag + 9B1g + 7B2g + 6B3g", "infrared": "6B1u + 8B2u + 7B3u", "neither Raman nor infrared": "6Au"}, "mean_electronic_permittivity": 5.26}, "structure": {"cell": {"a": 4.045, "b": 13.111, "c": 5.705}, "sites": [["La", "4d", 0.235, 0.0818, 0.25], ["Au", "4d", 0.428, 0.8295, 0.25], ["O", "4c", 0.3311, 0.25, 0], ["O", "8e", 0.2438, 0.5795, 0.5061]], "relaxed_in": "r²SCAN", "starting_structure": "a measured one from the Crystallography Open Database"}, "ground_state": {"method": "r²SCAN", "program": "dft", "energy_above_hull_meV_per_atom": 0, "magnetic_order": "none"}, "notes_on_the_results": {"notes": ["In the vibration at 655 cm⁻¹, with the largest move of an atom taken as 0.1 Å, the first-order changes of length include −0.01 to +0.11 Å for Au–O (1.98 to 2.02 Å long, and changing most at 1.98) and −0.08 to 0.00 Å for La–O (2.43 to 2.66 Å long, and changing most at 2.43).", "For the three strongest lines, the sites with at least 15% of the kinetic energy are: O2 (95%) in the Ag line at 655 cm⁻¹; O2 (97%) in the Ag line at 364 cm⁻¹; O2 (90%) in the B2g line at 322 cm⁻¹. An element's sites are numbered in the structure's order.", "With a least direct gap of only 2.25 eV in r²SCAN, the Raman strengths are rough, and in our test a gap of 1.2 eV gave ZnO the wrong strongest line. They grow fast as a gap narrows, so any error in the gap shows in them, and a laser of 2.33 eV that is near the real gap, or above it, gives other strengths, by resonance.", "A separate calculation of its harmonic spectrum, by frozen waves, found no imaginary mode at its own wavevectors."]}, "run_times": {"this_property": ["r²SCAN DFPT Γ-point phonons, permittivity and Born charges with their ground state (20 atoms, 48 k-points, further k-points of its own for the field's response): 2.4 min on 4 vCPUs (AMD EPYC 9R45).", "r²SCAN DFPT Raman tensors and χ⁽²⁾ with their ground state (20 atoms, 48 k-points, further k-points of its own for the field's response): 2.4 min on 16 vCPUs (Intel Xeon).", "Together these used 47 vCPU-minutes."]}}